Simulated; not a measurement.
{"formula": "Rb2KTiBr6", "space_group": "Pmmn", "property": "orbital make-up of the electronic states", "method": {"name": "r²SCAN+U+rVV10 (U = 1.4 eV on Ti), with Löwdin's projections of the states", "program": "our DFT code", "known_error": "In our tests on eleven compounds of Cr to Ni, VASP's U, which acts on other orbitals than our DFT code's, gave the d states 1 to 9 points more of the valence edge, in one made the lowest empty state another band's, and moved the d states' centre up by up to 0.4 eV and the anion's p down by up to 0.6 in the five where those were compared, while another choice of orbitals often changes a share by 10 to 60% of itself."}, "notes": ["Our DFT code projects the states on free atoms' orbitals, made orthogonal by Löwdin's method, and our own script averages over energy, so counts and shares are approximate.", "A shell's centre is the mean energy of the middle 80% of its filled states, over all its element's atoms, and its marks are the means around their 10% and 90% points. Its count includes its share of the bonds, so a formally empty shell has one too.", "Energies are from the valence-band top, and states are counted down to −17 eV. A shell may have gaps between its marks, so its centre is a mean and needn't be a level. Weight in a distant band can pull a mark far out, and the centre too.", "The U lowers the filled states of the shell that it acts on and raises the empty ones, so these figures depend on its size.", "The shares of the highest filled and the lowest empty state are means over any states that are degenerate with them. Those within 0.3 eV can differ, since a flatter band nearby can outweigh that state.", "The rest of the states lies in shells that aren't named, such as most elements' outer s, or in no orbital, as between the atoms. Most metals' empty p shells aren't projected on, so their neighbours' counts and shares take in part of that weight.", "These states are calculated without spin–orbit coupling, which would split Br 4p and Rb 4p.", "The remaining notes are on the crystal's structure and ground state.", "In our tests on five chlorides and bromides, the gap in r²SCAN with a U was up to 1.5 eV too narrow.", "r²SCAN+U+rVV10 can choose the wrong magnetic order, or give one to a crystal that really has none.", "A U can give moments to a compound with one d electron that really has none, as it does the metal SrVO₃, and VO₂, whose ions really pair."], "caution": "The crystal's structure or ground state is in some doubt; see the notes after the results.", "structure": {"origin_choice": 2, "cell": {"a": 7.543, "b": 11.249, "c": 8.529}, "sites": [["Rb", "4e", 0.25, 0.0285, 0.1955], ["K", "2a", 0.25, 0.25, 0.7043], ["Ti", "2b", 0.25, 0.75, 0.7892], ["Br", "4e", 0.25, 0.5185, 0.7897], ["Br", "4f", 0.5057, 0.25, 0.4203], ["Br", "4f", 0.5141, 0.25, 0.9893]], "relaxed_in": "r²SCAN+U+rVV10 (U = 1.4 eV on Ti)", "starting_structure": "a calculated one from the Alexandria database"}, "values": {"filled_shells": {"Rb 4p": {"electrons_per_atom": 6.0, "centre_eV": -10.52, "lower_mark_eV": -10.6, "upper_mark_eV": -10.5}, "K 3p": {"electrons_per_atom": 6.0, "centre_eV": -13.05, "lower_mark_eV": -13.4, "upper_mark_eV": -13.0}, "Ti 3d": {"electrons_per_atom": 2.4, "centre_eV": -2.23, "lower_mark_eV": null, "upper_mark_eV": -0.1}, "Br 4p": {"electrons_per_atom": 5.6, "centre_eV": -2.34, "lower_mark_eV": -3.5, "upper_mark_eV": -1.3}}, "shares_within_0.3_eV_of_the_valence_band_top_percent": {"Ti 3d": 73, "Br 4p": 25, "the rest": 2}, "shares_within_0.3_eV_of_the_conduction_band_bottom_percent": {"Ti 3d": 87, "Br 4p": 11, "the rest": 3}, "shares_of_the_highest_filled_state_percent": {"Ti 3d": 70, "Br 4p": 29, "the rest": 1}, "shares_of_the_lowest_empty_state_percent": {"Ti 3d": 86, "Br 4p": 9, "the rest": 5}, "other_spins_edge_below_the_valence_band_top_eV": 1.06, "other_spins_edge_above_the_conduction_band_bottom_eV": 0.67, "top_and_bottom_have_opposite_spins": false}, "ground_state": {"method": "r²SCAN+U+rVV10", "program": "our DFT code", "energy_above_hull_meV_per_atom": 38, "magnetic_order": "ferromagnetic", "kind_of_order_is_decided_in_this_method": false}, "notes_on_the_results": {"notes": ["Part of Ti 3d lies far down, among the s bands, which pull its lower mark down to −5.5 eV, so that isn't given as a value.", "The highest energy at which Rb 4p holds most of the states is −10.47 eV, and the next band begins 5.95 eV above that. The highest energy at which K 3p holds most of the states is −12.97 eV, and the next band begins 2.40 eV above that.", "The remaining notes are on the crystal's structure and ground state.", "The magnetic order is undecided, since the lowest states are too close to rank with confidence. The spins lie 7.5 Å or more apart and hardly couple, so they would be paramagnetic at all but the lowest temperatures.", "The gap depends on the order: in r²SCAN+U+rVV10 and on the same k-points, another state, with opposed spins and no net moment, has a gap that is 0.13 eV wider.", "The electrons with a U may settle in several states, and this is the lowest that a search found in this cell."]}, "run_times": {"this_property": ["Our DFT code, r²SCAN+U+rVV10 single point with density of states (20 atoms, 36 k-points, 280-point k-mesh for the density of states, spin-polarised): 2.0 min on 16 vCPUs (Intel Xeon)."]}}